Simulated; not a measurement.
{"formula": "TiFeCoSn", "space_group": "F-43m", "property": "magnetic ground state among collinear orders", "method": {"name": "r²SCAN", "program": "dft", "known_error": "On metals of V to Ni other than oxides and halides in our tests, it told rightly whether a magnet has a net moment or is an antiferromagnet in 82 of 96, made strong magnets' net moments 14% too large on average, and gave moments to 13 of 22 that have no magnetic order. Its competing phases and elements may have used any of our builds. Put on one zero, their energies agreed within 0.13 meV per atom in nine of ten, but about one magnetic run in fifty ended in another state."}, "notes": ["The moments are spins alone, and a site's is that within a sphere whose radius is about 0.4 of its atom's shortest bond.", "The values with spin–orbit coupling rest on a further run, with no atom moved and the spins started along c. All the others leave it out.", "r²SCAN puts the magnetic metals Cr, Fe and Co too low in energy beside many of their compounds, so one that has been made can seem unstable, most of all where that element is among its competing phases.", "Plain r²SCAN's moments in the antiferromagnetic metals that we tested were about right where the measured ones are large, but 1 to 2 μB too high where those are about 2 μB or less. Plain r²SCAN also gives moments, small or large, to many metals that have no magnetic order."], "caution": "Some of these results are doubtful; see the notes after them.", "values": {"magnetic_order": "antiferromagnetic", "kind_of_order_is_decided_in_this_method": true, "net_moment_μB_per_formula_unit": 0.0, "site_moments_μB": {"Fe": [1.8, -1.8], "Co": [1.28, -1.28]}, "with_spin_orbit": {"sizes_of_spin_moments_μB": {"Fe": 1.78, "Co": 1.29}}, "without_it_on_the_same_k_points": {"sizes_of_spin_moments_μB": {"Fe": 1.78, "Co": 1.29}}, "list_of_orders": [{"order": "the ground state's order (spins opposed in 1/3 of the Co–Fe pairs at 3.04 Å and 2/3 of the Fe–Fe pairs at 4.30 Å)", "energy_meV_per_magnetic_atom": -85}, {"order": "spins opposed in half of the Co–Fe pairs at 3.04 Å and half of the Fe–Fe pairs at 4.30 Å", "energy_meV_per_magnetic_atom": -49}, {"order": "spins opposed in 1/4 of the Co–Fe pairs at 3.04 Å and half of the Fe–Fe pairs at 4.30 Å", "energy_meV_per_magnetic_atom": -26}, {"order": "parallel spins on Fe and Co with Ti opposed", "energy_meV_per_magnetic_atom": 0}]}, "structure": {"cell": {"a": 6.079}, "sites": [["Ti", "4a", 0, 0, 0], ["Fe", "4c", 0.25, 0.25, 0.25], ["Co", "4d", 0.75, 0.75, 0.75], ["Sn", "4b", 0.5, 0.5, 0.5]], "relaxed_in": "r²SCAN", "starting_structure": "a calculated one from the Open Quantum Materials Database"}, "ground_state": {"method": "r²SCAN", "program": "dft", "energy_above_hull_meV_per_atom": 57}, "notes_on_the_results": {"notes": ["By their coarse meshes of k-points, the list's energies can be several meV off.", "Spins are opposed in 1/3 of the Co–Fe pairs at 3.04 Å and in 2/3 of the Co–Co pairs at 4.30 Å. The spins form alternating (100) layers, 3.0 Å apart.", "This is the lowest state found from 15 collinear starts. The list's distances and energies, per Fe or Co atom, are from rougher runs with fewer k-points, on the structure relaxed from parallel spins. With the two compared states relaxed and with the full k-points, this state lies 98 meV per Fe or Co atom below the state whose large Fe and Co spins are parallel. The list leaves out further states, from −8.8 up.", "In its magnetic order, a distortion strains the crystal by up to 2.3%, which is averaged out in the structure that is given."]}}